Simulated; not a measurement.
{"material": "YSe on Si(001)", "family": "metallic compounds on silicon and germanium", "design": {"semiconductor": "Si", "face": "(001)", "contact": "YSe"}, "name": "YSe on Si(001)", "semiconductor": "Si", "semiconductor_face": "(001)", "contact": "YSe", "contact_structure": "relaxed from COD 1538958", "contact_space_group": "Fm-3m", "spin": "none, so any magnetic order is left out", "terminating_element": null, "segregated_element": null, "method": "Periodic cells of alternating semiconductor and contact, each with two interfaces and its own orientation of the contact, which takes the strain. The learned potential PET-MAD chose each cell's endings and arrangement. Our DFT code then relaxed all but the semiconductor's middle in r²SCAN (PAW, 480 eV). A barrier joins r²SCAN's Fermi level to the bulk's HSE06 band edges through the electrostatic potential in that middle, with spin–orbit coupling in the valence edge. It and the interface energy are means of the cell's two interfaces. The interface energy is against the bulk semiconductor and the strained contact, whose strain energy is the learned potential's, at the chemical potentials given, which are in the middle of any range that is left free, and against the pure element for any added atoms. That with no reservoir has each cell at the potentials that favour it least, of those that the two crystals allow. A relaxation has settled once its forces are under 0.12 eV/Å and the next step promises under 0.03 eV, or once they are under 0.35 eV/Å and two steps have gained under 0.03 eV.", "check_against_measurements": {"summary": "This method failed its comparison with measurements on such contacts. Against published barriers of 12 compound contacts on Si and Ge, half of them sputtered nitrides and most with one reading, it was 0.30 eV off (root mean square). The difference between two contacts was 0.36 eV off, which is worse than the 0.26 eV of predicting none, and had the right sign in only 7 of 18 pairs that differ by 0.2 eV or more. Three of the nitrides, including the worst miss, had an amorphous layer at the interface, which the calculation lacks, but it fails without them too. SiGe and interface energies are unchecked. So these values are this method's, and aren't known to be a real contact's.", "properties": {}}, "notes": ["every interface is clean and at 0 K; the search lets the outer 3 to 4 Å of each crystal mix, which for a reactive metal can take up most or all of the contact, as that may be only 11 Å thick", "the search is short and can miss the lowest arrangement, and the barriers have no image lowering or band bending", "the k-mesh is shifted to leave out the zone's centre, so states at a band's very edge aren't sampled; a negative barrier means that the Fermi level lies in the band, and its size is rough", "VASP supplied the band edges' small steps from the k-mesh to the true extrema, and the spin–orbit shift"], "caution": "Some of these results are doubtful; see the notes after them.", "electron_barrier_eV": 0.45, "hole_barrier_eV": 0.67, "hse06_band_gap_eV": 1.12, "interface_energy_J_per_m2": 0.46, "interface_energy_with_no_reservoir_J_per_m2": 0.66, "values_are": "means over the cells", "cells_without_a_result": 0, "barrier_standard_error_eV": 0.1, "barrier_standard_error_is": "from the difference between a cell's two interfaces", "chemical_potentials_against_the_elements_eV": {"Si": 0.0, "Y": -2.03, "Se": -2.03}, "cells": [{"contact_face": "(100)", "contact_strains_percent": [-5.5, -5.5], "area_angstrom2": 59.2, "formula": "Se20Si64Y20", "electron_barrier_eV": 0.4, "hole_barrier_eV": 0.72, "interface_energy_J_per_m2": 0.08, "rough_electron_barriers_at_the_semiconductors_upper_and_lower_faces_from_the_field_in_its_middle_eV": [0.47, 0.33], "k_mesh": [4, 4, 1], "largest_force_eV_per_angstrom": 0.045, "relaxation_settled": true, "thickest_mixed_layer_angstrom": 0.0, "contact_atoms": 40, "contact_atoms_over_3.6_angstrom_from_the_semiconductors": 28, "structure_from_the_learned_potential": {"lattice_angstrom": [[7.693, 0.0, 0.0], [0.0, 7.693, 0.0], [-0.009, 1.947, 38.204]], "species": ["Y", "Y", "Se", "Se", "Se", "Se", "Y", "Y", "Se", "Se", "Se", "Se", "Y", "Y", "Y", "Y", "Si", "Si", "Si", "Si", "Si", "Si", "Si", "Si", "Si", "Si", "Si", "Si", "Si", "Si", "Si", "Si", "Si", "Si", "Si", "Si", "Si", "Si", "Si", "Si", "Si", "Si", "Si", "Si", "Si", "Si", "Si", "Si", "Si", "Si", "Si", "Si", "Si", "Si", "Si", "Si", "Si", "Si", "Si", "Si", "Si", "Si", "Si", "Si", "Si", "Si", "Si", "Si", "Si", "Si", "Si", "Si", "Si", "Si", "Si", "Si", "Si", "Si", "Si", "Si", "Y", "Y", "Y", "Y", "Se", "Se", "Se", "Se", "Y", "Y", "Se", "Se", "Se", "Se", "Y", "Y", "Y", "Y", "Y", "Y", "Se", "Se", "Se", "Se"], "cartesian_positions_angstrom": [[3.846, 3.821, -16.323], [7.692, 7.667, -16.266], [1.923, 1.902, -16.119], [5.77, 1.903, -16.118], [1.923, 5.742, -16.119], [5.77, 5.741, -16.12], [7.693, 3.82, -16.291], [3.847, 7.667, -16.214], [3.846, 3.82, -13.417], [7.692, 7.665, -13.393], [3.846, 7.666, -13.211], [7.692, 3.82, -13.238], [5.768, 5.736, -12.25], [1.922, 5.737, -12.253], [5.769, 1.9, -12.255], [1.92, 1.898, -12.251], [7.698, 6.474, -10.128], [3.851, 2.63, -10.13], [3.851, 5.066, -10.125], [7.697, 1.22, -10.124], [1.929, 5.774, -8.865], [5.776, 1.928, -8.866], [1.928, 1.93, -8.866], [5.774, 5.775, -8.864], [1.851, 3.851, -7.495], [2.001, 7.698, -7.496], [5.697, 7.698, -7.496], [5.847, 3.851, -7.495], [3.849, 3.847, -6.173], [3.848, 0.001, -6.078], [0.002, 3.848, -6.079], [0.003, 0.0, -6.175], [3.846, 5.77, -4.76], [3.846, 1.923, -4.76], [0.0, 5.77, -4.76], [0.0, 1.923, -4.76], [5.77, 1.923, -3.4], [5.77, 5.77, -3.4], [1.923, 1.923, -3.4], [1.923, 5.77, -3.4], [5.77, 3.846, -2.04], [5.77, 7.693, -2.04], [1.923, 3.846, -2.04], [1.923, 7.693, -2.04], [0.0, 0.0, -0.68], [0.0, 3.846, -0.68], [3.846, 0.0, -0.68], [3.846, 3.846, -0.68], [0.0, 1.923, 0.68], [0.0, 5.77, 0.68], [3.846, 1.923, 0.68], [3.846, 5.77, 0.68], [1.923, 5.77, 2.04], [1.923, 1.923, 2.04], [5.77, 5.77, 2.04], [5.77, 1.923, 2.04], [1.923, 7.693, 3.4], [1.923, 3.846, 3.4], [5.77, 7.693, 3.4], [5.77, 3.846, 3.4], [3.846, 3.846, 4.76], [3.846, 0.0, 4.76], [0.0, 3.846, 4.76], [0.0, 0.0, 4.76], [3.846, 5.769, 6.177], [3.843, 1.922, 6.077], [7.692, 5.769, 6.176], [7.689, 1.922, 6.076], [5.766, 1.917, 7.395], [1.919, 1.918, 7.394], [1.922, 5.766, 7.588], [5.769, 5.766, 7.589], [5.766, 3.752, 8.851], [1.92, 3.753, 8.851], [1.922, 0.084, 8.855], [5.768, 0.084, 8.855], [7.69, 3.139, 10.132], [3.843, 3.139, 10.133], [3.845, 0.706, 10.135], [7.691, 0.705, 10.134], [5.759, 3.783, 12.27], [1.913, 3.783, 12.27], [5.76, 0.068, 12.274], [1.914, 0.068, 12.274], [3.836, 5.77, 13.17], [7.683, 5.769, 13.178], [7.682, 1.926, 13.445], [3.836, 1.926, 13.455], [3.833, 5.767, 16.197], [7.68, 5.767, 16.224], [1.911, 3.844, 16.118], [1.91, -0.0, 16.116], [5.756, 3.845, 16.119], [5.756, -0.001, 16.116], [3.834, 1.92, 16.355], [7.68, 1.92, 16.329], [1.912, -0.005, 19.098], [1.912, 3.843, 19.098], [5.759, -0.004, 19.097], [5.759, 3.842, 19.099], [7.682, 1.921, 19.133], [7.681, 5.767, 19.072], [3.835, 1.92, 19.173], [3.835, 5.767, 19.042]]}, "structure_relaxed_in_r2scan": {"lattice_angstrom": [[7.693, 0.0, 0.0], [0.0, 7.693, 0.0], [-0.01, 1.94, 38.186]], "species": ["Y", "Y", "Se", "Se", "Se", "Se", "Y", "Y", "Se", "Se", "Se", "Se", "Y", "Y", "Y", "Y", "Si", "Si", "Si", "Si", "Si", "Si", "Si", "Si", "Si", "Si", "Si", "Si", "Si", "Si", "Si", "Si", "Si", "Si", "Si", "Si", "Si", "Si", "Si", "Si", "Si", "Si", "Si", "Si", "Si", "Si", "Si", "Si", "Si", "Si", "Si", "Si", "Si", "Si", "Si", "Si", "Si", "Si", "Si", "Si", "Si", "Si", "Si", "Si", "Si", "Si", "Si", "Si", "Si", "Si", "Si", "Si", "Si", "Si", "Si", "Si", "Si", "Si", "Si", "Si", "Y", "Y", "Y", "Y", "Se", "Se", "Se", "Se", "Y", "Y", "Se", "Se", "Se", "Se", "Y", "Y", "Y", "Y", "Y", "Y", "Se", "Se", "Se", "Se"], "cartesian_positions_angstrom": [[3.846, 3.83, -16.304], [7.693, 7.677, -16.233], [1.923, 1.912, -16.083], [5.77, 1.912, -16.083], [1.923, 5.749, -16.084], [5.77, 5.749, -16.084], [7.693, 3.83, -16.287], [3.846, 7.677, -16.189], [3.847, 3.84, -13.427], [7.694, 7.687, -13.391], [3.847, 7.686, -13.196], [7.693, 3.839, -13.235], [5.772, 5.759, -12.271], [1.923, 5.759, -12.27], [5.77, 1.925, -12.269], [1.925, 1.926, -12.27], [7.694, 6.464, -10.122], [3.848, 2.62, -10.124], [3.848, 5.058, -10.125], [7.694, 1.215, -10.122], [1.925, 5.761, -8.869], [5.771, 1.916, -8.868], [1.925, 1.916, -8.869], [5.771, 5.762, -8.871], [1.855, 3.84, -7.496], [1.994, 7.686, -7.497], [5.701, 7.686, -7.497], [5.84, 3.84, -7.497], [3.847, 3.845, -6.176], [3.847, -0.001, -6.084], [0.001, 3.846, -6.084], [0.001, -0.001, -6.176], [3.846, 5.77, -4.76], [3.846, 1.923, -4.76], [0.0, 5.77, -4.76], [0.0, 1.923, -4.76], [5.77, 1.923, -3.4], [5.77, 5.77, -3.4], [1.923, 1.923, -3.4], [1.923, 5.77, -3.4], [5.77, 3.846, -2.04], [5.77, 7.693, -2.04], [1.923, 3.846, -2.04], [1.923, 7.693, -2.04], [0.0, 0.0, -0.68], [0.0, 3.846, -0.68], [3.846, 0.0, -0.68], [3.846, 3.846, -0.68], [0.0, 1.923, 0.68], [0.0, 5.77, 0.68], [3.846, 1.923, 0.68], [3.846, 5.77, 0.68], [1.923, 5.77, 2.04], [1.923, 1.923, 2.04], [5.77, 5.77, 2.04], [5.77, 1.923, 2.04], [1.923, 7.693, 3.4], [1.923, 3.846, 3.4], [5.77, 7.693, 3.4], [5.77, 3.846, 3.4], [3.846, 3.846, 4.76], [3.846, 0.0, 4.76], [0.0, 3.846, 4.76], [0.0, 0.0, 4.76], [3.844, 5.77, 6.169], [3.844, 1.923, 6.088], [7.69, 5.77, 6.17], [7.691, 1.923, 6.089], [5.767, 1.921, 7.419], [1.921, 1.921, 7.419], [1.921, 5.769, 7.567], [5.766, 5.769, 7.567], [5.766, 3.777, 8.871], [1.919, 3.776, 8.871], [1.919, 0.068, 8.875], [5.766, 0.068, 8.875], [7.689, 3.134, 10.142], [3.842, 3.134, 10.142], [3.843, 0.714, 10.145], [7.689, 0.715, 10.144], [5.764, 3.767, 12.269], [1.918, 3.767, 12.269], [5.764, 0.082, 12.272], [1.918, 0.082, 12.272], [3.84, 5.771, 13.144], [7.687, 5.77, 13.151], [7.686, 1.925, 13.461], [3.84, 1.925, 13.472], [3.837, 5.77, 16.161], [7.683, 5.77, 16.202], [1.914, 3.847, 16.088], [1.914, -0.0, 16.085], [5.759, 3.847, 16.088], [5.759, -0.0, 16.085], [3.837, 1.923, 16.355], [7.683, 1.923, 16.326], [1.913, 0.001, 19.094], [1.913, 3.845, 19.096], [5.759, 0.001, 19.095], [5.76, 3.845, 19.096], [7.683, 1.923, 19.142], [7.682, 5.769, 19.053], [3.836, 1.923, 19.182], [3.836, 5.769, 19.02]]}}, {"contact_face": "(110)", "contact_strains_percent": [0.2, -5.5], "area_angstrom2": 88.8, "formula": "Se28Si96Y30", "electron_barrier_eV": 0.5, "hole_barrier_eV": 0.62, "interface_energy_J_per_m2": 0.9, "rough_electron_barriers_at_the_semiconductors_upper_and_lower_faces_from_the_field_in_its_middle_eV": [0.09, 0.91], "k_mesh": [4, 2, 1], "largest_force_eV_per_angstrom": 0.067, "relaxation_settled": true, "thickest_mixed_layer_angstrom": 0.0, "contact_atoms": 58, "contact_atoms_over_3.6_angstrom_from_the_semiconductors": 46, "structure_from_the_learned_potential": {"lattice_angstrom": [[7.693, 0.0, 0.0], [0.0, 11.539, 0.0], [-3.85, -2.186, 37.689]], "species": ["Y", "Y", "Y", "Y", "Se", "Se", "Se", "Se", "Se", "Se", "Se", "Se", "Y", "Y", "Y", "Y", "Si", "Si", "Si", "Si", "Si", "Si", "Si", "Si", "Si", "Si", "Si", "Si", "Si", "Si", "Si", "Si", "Si", "Si", "Si", "Si", "Si", "Si", "Si", "Si", "Si", "Si", "Si", "Si", "Si", "Si", "Si", "Si", "Si", "Si", "Si", "Si", "Si", "Si", "Si", "Si", "Si", "Si", "Si", "Si", "Si", "Si", "Si", "Si", "Si", "Si", "Si", "Si", "Si", "Si", "Si", "Si", "Si", "Si", "Si", "Si", "Si", "Si", "Si", "Si", "Si", "Si", "Si", "Si", "Si", "Si", "Si", "Si", "Si", "Si", "Si", "Si", "Si", "Si", "Si", "Si", "Si", "Si", "Si", "Si", "Si", "Si", "Si", "Si", "Si", "Si", "Si", "Si", "Si", "Si", "Si", "Si", "Y", "Y", "Y", "Y", "Y", "Y", "Se", "Se", "Se", "Se", "Se", "Se", "Se", "Se", "Y", "Y", "Y", "Y", "Y", "Y", "Y", "Y", "Se", "Se", "Se", "Se", "Y", "Y", "Y", "Y", "Se", "Se", "Se", "Se", "Y", "Y", "Y", "Y", "Se", "Se", "Se", "Se"], "cartesian_positions_angstrom": [[7.691, 6.738, -14.619], [3.844, 6.738, -14.619], [3.844, 0.974, -14.67], [7.69, 0.974, -14.67], [7.692, 9.629, -14.582], [3.846, 9.629, -14.582], [7.693, 3.854, -14.454], [3.847, 3.854, -14.454], [1.923, 6.768, -12.664], [5.769, 6.768, -12.664], [1.923, 0.956, -12.711], [5.769, 0.956, -12.711], [1.924, 9.636, -12.238], [5.77, 9.636, -12.238], [5.762, 3.857, -12.011], [1.916, 3.857, -12.011], [7.696, 9.602, -10.252], [3.85, 9.602, -10.252], [3.849, 2.641, -10.066], [7.695, 2.641, -10.066], [3.849, 5.061, -10.065], [7.695, 5.06, -10.065], [1.928, 9.625, -8.939], [5.774, 9.625, -8.939], [5.774, 2.04, -8.833], [5.773, 5.665, -8.832], [1.927, 2.04, -8.833], [1.927, 5.665, -8.832], [5.772, 7.685, -7.568], [1.928, 0.022, -7.565], [1.927, 7.685, -7.568], [5.773, 0.022, -7.564], [1.924, 3.852, -7.356], [5.77, 3.852, -7.356], [3.849, 0.014, -6.166], [3.847, 3.847, -6.053], [3.849, 7.681, -6.167], [0.003, 0.013, -6.167], [0.0, 3.846, -6.054], [0.003, 7.681, -6.168], [3.846, 1.923, -4.76], [3.846, 5.77, -4.76], [3.846, 9.616, -4.76], [0.0, 1.923, -4.76], [0.0, 5.77, -4.76], [0.0, 9.616, -4.76], [5.77, 9.616, -3.4], [5.77, 1.923, -3.4], [5.77, 5.77, -3.4], [1.923, 9.616, -3.4], [1.923, 1.923, -3.4], [1.923, 5.77, -3.4], [5.77, 11.539, -2.04], [5.77, 3.846, -2.04], [5.77, 7.693, -2.04], [1.923, 11.539, -2.04], [1.923, 3.846, -2.04], [1.923, 7.693, -2.04], [0.0, 7.693, -0.68], [0.0, 0.0, -0.68], [0.0, 3.846, -0.68], [3.846, 7.693, -0.68], [3.846, 0.0, -0.68], [3.846, 3.846, -0.68], [0.0, 9.616, 0.68], [0.0, 1.923, 0.68], [0.0, 5.77, 0.68], [3.846, 9.616, 0.68], [3.846, 1.923, 0.68], [3.846, 5.77, 0.68], [1.923, 5.77, 2.04], [1.923, 9.616, 2.04], [1.923, 1.923, 2.04], [5.77, 5.77, 2.04], [5.77, 9.616, 2.04], [5.77, 1.923, 2.04], [1.923, 7.693, 3.4], [1.923, 11.539, 3.4], [1.923, 3.846, 3.4], [5.77, 7.693, 3.4], [5.77, 11.539, 3.4], [5.77, 3.846, 3.4], [3.846, 3.846, 4.76], [3.846, 7.693, 4.76], [3.846, 0.0, 4.76], [0.0, 3.846, 4.76], [0.0, 7.693, 4.76], [0.0, 0.0, 4.76], [3.846, 5.774, 6.143], [3.848, 9.612, 6.189], [3.842, 1.921, 6.044], [7.692, 5.774, 6.143], [7.695, 9.612, 6.189], [7.688, 1.921, 6.044], [5.764, 1.969, 7.328], [1.918, 1.969, 7.328], [5.769, 5.78, 7.512], [1.922, 5.78, 7.512], [5.771, 9.612, 7.618], [1.924, 9.612, 7.618], [1.919, 0.167, 8.826], [5.766, 0.168, 8.826], [5.766, 3.787, 8.798], [1.92, 3.787, 8.798], [5.766, 7.612, 9.049], [1.92, 7.612, 9.049], [7.69, 1.092, 9.956], [3.843, 1.092, 9.956], [7.689, 3.423, 10.152], [3.842, 3.423, 10.152], [7.689, 6.989, 10.327], [3.842, 6.989, 10.327], [7.684, 9.92, 10.403], [3.838, 9.92, 10.403], [5.763, 1.835, 12.078], [1.916, 1.835, 12.079], [5.764, 7.393, 12.396], [1.918, 7.393, 12.396], [5.763, 10.326, 12.505], [1.917, 10.326, 12.505], [5.764, 4.61, 12.784], [1.918, 4.61, 12.784], [3.842, 1.665, 14.42], [7.689, 1.665, 14.42], [7.688, 7.44, 14.613], [3.842, 7.44, 14.613], [3.84, 10.306, 14.61], [7.687, 10.306, 14.61], [3.842, 4.544, 14.764], [7.688, 4.544, 14.764], [5.765, 1.653, 16.7], [5.765, 7.449, 16.773], [1.918, 1.653, 16.7], [1.919, 7.449, 16.773], [1.918, 10.328, 16.679], [1.919, 4.545, 16.824], [5.764, 10.328, 16.679], [5.765, 4.545, 16.824], [3.842, 10.33, 18.77], [3.842, 4.548, 18.885], [7.688, 10.33, 18.77], [7.689, 4.548, 18.885], [7.689, 7.443, 18.86], [7.689, 1.668, 18.846], [3.842, 7.443, 18.86], [3.843, 1.668, 18.846], [1.919, 7.434, 20.934], [1.92, 1.673, 20.973], [5.765, 7.434, 20.934], [5.766, 1.673, 20.973], [5.765, 4.548, 20.97], [5.764, 10.33, 20.899], [1.918, 4.548, 20.97], [1.918, 10.33, 20.899]]}, "structure_relaxed_in_r2scan": {"lattice_angstrom": [[7.693, 0.0, 0.0], [0.0, 11.539, 0.0], [-3.85, -2.185, 37.765]], "species": ["Y", "Y", "Y", "Y", "Se", "Se", "Se", "Se", "Se", "Se", "Se", "Se", "Y", "Y", "Y", "Y", "Si", "Si", "Si", "Si", "Si", "Si", "Si", "Si", "Si", "Si", "Si", "Si", "Si", "Si", "Si", "Si", "Si", "Si", "Si", "Si", "Si", "Si", "Si", "Si", "Si", "Si", "Si", "Si", "Si", "Si", "Si", "Si", "Si", "Si", "Si", "Si", "Si", "Si", "Si", "Si", "Si", "Si", "Si", "Si", "Si", "Si", "Si", "Si", "Si", "Si", "Si", "Si", "Si", "Si", "Si", "Si", "Si", "Si", "Si", "Si", "Si", "Si", "Si", "Si", "Si", "Si", "Si", "Si", "Si", "Si", "Si", "Si", "Si", "Si", "Si", "Si", "Si", "Si", "Si", "Si", "Si", "Si", "Si", "Si", "Si", "Si", "Si", "Si", "Si", "Si", "Si", "Si", "Si", "Si", "Si", "Si", "Y", "Y", "Y", "Y", "Y", "Y", "Se", "Se", "Se", "Se", "Se", "Se", "Se", "Se", "Y", "Y", "Y", "Y", "Y", "Y", "Y", "Y", "Se", "Se", "Se", "Se", "Y", "Y", "Y", "Y", "Se", "Se", "Se", "Se", "Y", "Y", "Y", "Y", "Se", "Se", "Se", "Se"], "cartesian_positions_angstrom": [[7.693, 6.744, -14.606], [3.847, 6.744, -14.606], [3.846, 0.971, -14.633], [7.693, 0.971, -14.633], [7.694, 9.633, -14.615], [3.847, 9.633, -14.615], [7.693, 3.851, -14.522], [3.846, 3.851, -14.522], [1.924, 6.771, -12.657], [5.77, 6.771, -12.657], [1.924, 0.945, -12.693], [5.77, 0.945, -12.693], [1.924, 9.627, -12.238], [5.771, 9.627, -12.238], [5.769, 3.856, -12.004], [1.922, 3.856, -12.004], [7.695, 9.623, -10.244], [3.848, 9.623, -10.244], [3.848, 2.61, -10.09], [7.695, 2.61, -10.09], [3.848, 5.077, -10.086], [7.694, 5.077, -10.086], [1.925, 9.618, -8.922], [5.772, 9.618, -8.922], [5.772, 2.036, -8.833], [5.771, 5.657, -8.833], [1.925, 2.036, -8.833], [1.925, 5.657, -8.833], [5.771, 7.671, -7.56], [1.925, 0.024, -7.558], [1.925, 7.671, -7.56], [5.771, 0.024, -7.558], [1.923, 3.846, -7.362], [5.77, 3.846, -7.362], [3.848, 0.009, -6.162], [3.846, 3.846, -6.052], [3.848, 7.684, -6.162], [0.001, 0.009, -6.162], [0.0, 3.846, -6.052], [0.001, 7.684, -6.162], [3.846, 1.923, -4.76], [3.846, 5.77, -4.76], [3.846, 9.616, -4.76], [0.0, 1.923, -4.76], [0.0, 5.77, -4.76], [0.0, 9.616, -4.76], [5.77, 9.616, -3.4], [5.77, 1.923, -3.4], [5.77, 5.77, -3.4], [1.923, 9.616, -3.4], [1.923, 1.923, -3.4], [1.923, 5.77, -3.4], [5.77, 11.539, -2.04], [5.77, 3.846, -2.04], [5.77, 7.693, -2.04], [1.923, 11.539, -2.04], [1.923, 3.846, -2.04], [1.923, 7.693, -2.04], [0.0, 7.693, -0.68], [0.0, 0.0, -0.68], [0.0, 3.846, -0.68], [3.846, 7.693, -0.68], [3.846, 0.0, -0.68], [3.846, 3.846, -0.68], [0.0, 9.616, 0.68], [0.0, 1.923, 0.68], [0.0, 5.77, 0.68], [3.846, 9.616, 0.68], [3.846, 1.923, 0.68], [3.846, 5.77, 0.68], [1.923, 5.77, 2.04], [1.923, 9.616, 2.04], [1.923, 1.923, 2.04], [5.77, 5.77, 2.04], [5.77, 9.616, 2.04], [5.77, 1.923, 2.04], [1.923, 7.693, 3.4], [1.923, 11.539, 3.4], [1.923, 3.846, 3.4], [5.77, 7.693, 3.4], [5.77, 11.539, 3.4], [5.77, 3.846, 3.4], [3.846, 3.846, 4.76], [3.846, 7.693, 4.76], [3.846, 0.0, 4.76], [0.0, 3.846, 4.76], [0.0, 7.693, 4.76], [0.0, 0.0, 4.76], [3.846, 5.778, 6.138], [3.848, 9.608, 6.181], [3.845, 1.926, 6.056], [7.693, 5.778, 6.138], [7.694, 9.608, 6.181], [7.692, 1.926, 6.056], [5.768, 1.992, 7.36], [1.922, 1.992, 7.36], [5.769, 5.791, 7.512], [1.923, 5.791, 7.512], [5.771, 9.616, 7.603], [1.924, 9.616, 7.603], [1.921, 0.18, 8.839], [5.767, 0.18, 8.839], [5.769, 3.822, 8.818], [1.922, 3.822, 8.818], [5.768, 7.602, 9.055], [1.922, 7.602, 9.055], [7.69, 1.081, 9.984], [3.844, 1.081, 9.984], [7.692, 3.417, 10.149], [3.845, 3.417, 10.149], [7.691, 6.955, 10.308], [3.845, 6.955, 10.308], [7.689, 9.901, 10.358], [3.842, 9.901, 10.358], [5.765, 1.811, 12.104], [1.919, 1.811, 12.104], [5.767, 7.344, 12.387], [1.92, 7.344, 12.387], [5.766, 10.29, 12.472], [1.92, 10.29, 12.472], [5.767, 4.566, 12.766], [1.92, 4.566, 12.766], [3.843, 1.668, 14.451], [7.689, 1.668, 14.451], [7.69, 7.435, 14.607], [3.844, 7.435, 14.607], [3.843, 10.305, 14.552], [7.69, 10.305, 14.552], [3.844, 4.577, 14.726], [7.69, 4.577, 14.726], [5.766, 1.653, 16.701], [5.766, 7.47, 16.784], [1.92, 1.653, 16.701], [1.92, 7.47, 16.784], [1.92, 10.339, 16.689], [1.92, 4.548, 16.842], [5.766, 10.339, 16.689], [5.767, 4.548, 16.842], [3.843, 10.315, 18.812], [3.843, 4.552, 18.955], [7.69, 10.315, 18.812], [7.69, 4.552, 18.955], [7.69, 7.439, 18.864], [7.689, 1.662, 18.844], [3.843, 7.439, 18.864], [3.843, 1.662, 18.844], [1.92, 7.411, 20.956], [1.919, 1.698, 20.998], [5.767, 7.411, 20.956], [5.766, 1.698, 20.998], [5.767, 4.551, 21.037], [5.766, 10.331, 20.954], [1.92, 4.551, 21.037], [1.92, 10.331, 20.954]]}}, {"contact_face": "(100)", "contact_strains_percent": [-5.5, -5.5], "area_angstrom2": 74.0, "formula": "Se25Si80Y25", "electron_barrier_eV": 0.43, "hole_barrier_eV": 0.69, "interface_energy_J_per_m2": 0.21, "k_mesh": [4, 4, 1], "largest_force_eV_per_angstrom": 0.108, "relaxation_settled": true, "thickest_mixed_layer_angstrom": 0.0, "contact_atoms": 50, "contact_atoms_over_3.6_angstrom_from_the_semiconductors": 36, "structure_from_the_learned_potential": {"lattice_angstrom": [[3.846, 7.693, 0.0], [-7.693, 3.846, 0.0], [-1.759, 2.075, 38.381]], "species": ["Y", "Se", "Y", "Se", "Se", "Y", "Y", "Se", "Se", "Y", "Se", "Se", "Se", "Se", "Se", "Y", "Y", "Y", "Y", "Y", "Si", "Si", "Si", "Si", "Si", "Si", "Si", "Si", "Si", "Si", "Si", "Si", "Si", "Si", "Si", "Si", "Si", "Si", "Si", "Si", "Si", "Si", "Si", "Si", "Si", "Si", "Si", "Si", "Si", "Si", "Si", "Si", "Si", "Si", "Si", "Si", "Si", "Si", "Si", "Si", "Si", "Si", "Si", "Si", "Si", "Si", "Si", "Si", "Si", "Si", "Si", "Si", "Si", "Si", "Si", "Si", "Si", "Si", "Si", "Si", "Si", "Si", "Si", "Si", "Si", "Si", "Si", "Si", "Si", "Si", "Si", "Si", "Si", "Si", "Si", "Si", "Si", "Si", "Si", "Si", "Y", "Y", "Y", "Y", "Y", "Se", "Se", "Se", "Se", "Se", "Y", "Se", "Se", "Y", "Y", "Se", "Se", "Y", "Se", "Y", "Y", "Y", "Y", "Y", "Y", "Se", "Se", "Se", "Se", "Se"], "cartesian_positions_angstrom": [[3.553, 7.214, -16.41], [-4.52, 8.375, -16.241], [-4.901, 5.686, -16.368], [-5.298, 3.003, -16.244], [-2.201, 5.319, -16.244], [0.492, 4.925, -16.375], [-2.613, 2.63, -16.318], [0.861, 7.622, -16.16], [0.086, 2.226, -16.184], [-1.832, 8.012, -16.283], [3.575, 7.087, -13.519], [-4.828, 5.655, -13.486], [0.593, 4.926, -13.391], [-2.664, 2.769, -13.35], [-1.854, 8.095, -13.303], [0.101, 2.145, -13.227], [0.851, 7.719, -12.544], [-2.074, 5.405, -12.225], [-4.467, 8.294, -12.228], [-5.32, 3.161, -11.874], [0.034, 1.24, -10.298], [-3.932, 5.768, -10.293], [-0.06, 6.517, -10.101], [-3.801, 10.258, -10.111], [-0.015, 9.002, -10.05], [-5.805, 5.708, -8.902], [-1.861, 1.804, -8.902], [1.906, 5.875, -8.87], [-2.001, 5.821, -8.889], [-1.932, 9.643, -8.758], [-1.865, 3.825, -7.592], [1.886, 3.853, -7.588], [-2.007, 7.69, -7.454], [-5.691, 3.874, -7.424], [1.943, 7.703, -7.394], [-0.037, 7.694, -6.116], [-3.761, 3.847, -6.131], [-3.923, 7.692, -6.128], [-7.648, 3.843, -6.095], [0.008, 3.85, -6.158], [0.0, 9.616, -4.76], [-3.846, 5.77, -4.76], [-3.846, 9.616, -4.76], [0.0, 1.923, -4.76], [0.0, 5.77, -4.76], [1.923, 5.77, -3.4], [-1.923, 1.923, -3.4], [-1.923, 5.77, -3.4], [-1.923, 9.616, -3.4], [-5.77, 5.77, -3.4], [1.923, 7.693, -2.04], [-1.923, 3.846, -2.04], [-1.923, 7.693, -2.04], [-5.77, 3.846, -2.04], [-5.77, 7.693, -2.04], [-3.846, 7.693, -0.68], [-7.693, 3.846, -0.68], [0.0, 3.846, -0.68], [0.0, 7.693, -0.68], [-3.846, 3.846, -0.68], [-3.846, 9.616, 0.68], [0.0, 1.923, 0.68], [0.0, 5.77, 0.68], [0.0, 9.616, 0.68], [-3.846, 5.77, 0.68], [-1.923, 5.77, 2.04], [-1.923, 9.616, 2.04], [-5.77, 5.77, 2.04], [1.923, 5.77, 2.04], [-1.923, 1.923, 2.04], [-1.923, 7.693, 3.4], [-5.77, 3.846, 3.4], [-5.77, 7.693, 3.4], [1.923, 7.693, 3.4], [-1.923, 3.846, 3.4], [0.0, 3.846, 4.76], [0.0, 7.693, 4.76], [-3.846, 3.846, 4.76], [-3.846, 7.693, 4.76], [-3.846, 11.539, 4.76], [-0.086, 5.77, 6.13], [0.037, 9.615, 6.115], [-3.848, 5.766, 6.159], [-3.894, 9.619, 6.092], [0.08, 1.924, 6.13], [-1.946, 9.608, 7.387], [1.844, 5.742, 7.423], [-1.838, 1.925, 7.452], [-1.977, 5.793, 7.593], [-5.727, 5.766, 7.59], [1.94, 7.664, 8.758], [-1.84, 3.795, 8.886], [-5.754, 3.74, 8.863], [-1.986, 7.816, 8.894], [-5.734, 7.759, 8.907], [0.016, 8.31, 10.037], [-3.788, 3.097, 10.088], [-3.885, 10.903, 10.118], [0.084, 3.839, 10.298], [-3.874, 8.383, 10.304], [1.452, 6.459, 11.875], [0.586, 1.322, 12.261], [-1.804, 4.216, 12.202], [-0.892, 9.587, 12.514], [-3.975, 7.467, 13.222], [-2.037, 1.526, 13.302], [-1.208, 6.846, 13.349], [-4.465, 4.682, 13.392], [0.954, 3.961, 13.49], [-3.605, 10.215, 13.526], [-2.047, 1.6, 16.288], [-3.964, 7.387, 16.184], [-0.895, 9.683, 16.182], [-1.264, 6.979, 16.322], [-4.369, 4.686, 16.379], [-1.677, 4.293, 16.242], [1.419, 6.61, 16.239], [1.024, 3.926, 16.375], [-7.052, 5.084, 16.234], [-3.585, 10.089, 16.42], [-0.896, 9.688, 19.196], [-7.048, 5.071, 19.18], [-1.666, 4.304, 19.216], [-3.972, 7.379, 19.157], [1.409, 6.611, 19.193], [-4.357, 4.688, 19.219], [1.027, 3.919, 19.195], [-1.282, 6.997, 19.17], [-3.589, 10.073, 19.259], [-2.051, 1.612, 19.132]]}, "structure_relaxed_in_r2scan": {"lattice_angstrom": [[3.846, 7.693, 0.0], [-7.693, 3.846, 0.0], [-1.759, 2.068, 38.456]], "species": ["Y", "Se", "Y", "Se", "Se", "Y", "Y", "Se", "Se", "Y", "Se", "Se", "Se", "Se", "Se", "Y", "Y", "Y", "Y", "Y", "Si", "Si", "Si", "Si", "Si", "Si", "Si", "Si", "Si", "Si", "Si", "Si", "Si", "Si", "Si", "Si", "Si", "Si", "Si", "Si", "Si", "Si", "Si", "Si", "Si", "Si", "Si", "Si", "Si", "Si", "Si", "Si", "Si", "Si", "Si", "Si", "Si", "Si", "Si", "Si", "Si", "Si", "Si", "Si", "Si", "Si", "Si", "Si", "Si", "Si", "Si", "Si", "Si", "Si", "Si", "Si", "Si", "Si", "Si", "Si", "Si", "Si", "Si", "Si", "Si", "Si", "Si", "Si", "Si", "Si", "Si", "Si", "Si", "Si", "Si", "Si", "Si", "Si", "Si", "Si", "Y", "Y", "Y", "Y", "Y", "Se", "Se", "Se", "Se", "Se", "Y", "Se", "Se", "Y", "Y", "Se", "Se", "Y", "Se", "Y", "Y", "Y", "Y", "Y", "Y", "Se", "Se", "Se", "Se", "Se"], "cartesian_positions_angstrom": [[3.553, 7.219, -16.36], [-4.522, 8.376, -16.286], [-4.902, 5.688, -16.338], [-5.298, 3.003, -16.257], [-2.203, 5.32, -16.286], [0.49, 4.924, -16.301], [-2.614, 2.635, -16.274], [0.864, 7.625, -16.199], [0.088, 2.23, -16.198], [-1.831, 8.014, -16.249], [3.559, 7.091, -13.495], [-4.819, 5.65, -13.472], [0.585, 4.929, -13.362], [-2.651, 2.771, -13.331], [-1.848, 8.105, -13.299], [0.111, 2.144, -13.224], [0.847, 7.726, -12.525], [-2.079, 5.425, -12.2], [-4.467, 8.297, -12.216], [-5.314, 3.175, -11.848], [0.046, 1.23, -10.302], [-3.94, 5.774, -10.26], [-0.074, 6.533, -10.083], [-3.8, 10.244, -10.094], [-0.029, 8.993, -10.022], [-5.814, 5.702, -8.879], [-1.867, 1.792, -8.895], [1.895, 5.879, -8.871], [-2.011, 5.821, -8.873], [-1.945, 9.639, -8.746], [-1.872, 3.82, -7.593], [1.876, 3.854, -7.581], [-2.009, 7.686, -7.437], [-5.685, 3.864, -7.415], [1.943, 7.698, -7.39], [-0.034, 7.696, -6.114], [-3.758, 3.844, -6.124], [-3.926, 7.695, -6.123], [-7.646, 3.84, -6.093], [-0.002, 3.85, -6.157], [0.0, 9.616, -4.76], [-3.846, 5.77, -4.76], [-3.846, 9.616, -4.76], [0.0, 1.923, -4.76], [0.0, 5.77, -4.76], [1.923, 5.77, -3.4], [-1.923, 1.923, -3.4], [-1.923, 5.77, -3.4], [-1.923, 9.616, -3.4], [-5.77, 5.77, -3.4], [1.923, 7.693, -2.04], [-1.923, 3.846, -2.04], [-1.923, 7.693, -2.04], [-5.77, 3.846, -2.04], [-5.77, 7.693, -2.04], [-3.846, 7.693, -0.68], [-7.693, 3.846, -0.68], [0.0, 3.846, -0.68], [0.0, 7.693, -0.68], [-3.846, 3.846, -0.68], [-3.846, 9.616, 0.68], [0.0, 1.923, 0.68], [0.0, 5.77, 0.68], [0.0, 9.616, 0.68], [-3.846, 5.77, 0.68], [-1.923, 5.77, 2.04], [-1.923, 9.616, 2.04], [-5.77, 5.77, 2.04], [1.923, 5.77, 2.04], [-1.923, 1.923, 2.04], [-1.923, 7.693, 3.4], [-5.77, 3.846, 3.4], [-5.77, 7.693, 3.4], [1.923, 7.693, 3.4], [-1.923, 3.846, 3.4], [0.0, 3.846, 4.76], [0.0, 7.693, 4.76], [-3.846, 3.846, 4.76], [-3.846, 7.693, 4.76], [-3.846, 11.539, 4.76], [-0.089, 5.772, 6.125], [0.035, 9.613, 6.113], [-3.846, 5.766, 6.156], [-3.894, 9.622, 6.092], [0.08, 1.921, 6.123], [-1.944, 9.612, 7.387], [1.838, 5.752, 7.417], [-1.837, 1.93, 7.437], [-1.977, 5.796, 7.591], [-5.723, 5.764, 7.583], [1.947, 7.67, 8.748], [-1.835, 3.796, 8.87], [-5.744, 3.737, 8.868], [-1.983, 7.824, 8.891], [-5.727, 7.762, 8.883], [0.026, 8.317, 10.014], [-3.776, 3.082, 10.074], [-3.892, 10.914, 10.1], [0.089, 3.842, 10.262], [-3.891, 8.39, 10.306], [1.448, 6.444, 11.847], [0.591, 1.322, 12.233], [-1.791, 4.193, 12.185], [-0.882, 9.583, 12.504], [-3.98, 7.471, 13.225], [-2.033, 1.516, 13.292], [-1.218, 6.845, 13.321], [-4.456, 4.686, 13.35], [0.949, 3.969, 13.471], [-3.59, 10.218, 13.496], [-2.045, 1.602, 16.241], [-3.962, 7.384, 16.197], [-0.892, 9.683, 16.18], [-1.259, 6.98, 16.261], [-4.364, 4.689, 16.287], [-1.67, 4.296, 16.287], [1.424, 6.613, 16.257], [1.029, 3.927, 16.331], [-7.046, 5.085, 16.283], [-3.58, 10.088, 16.356], [-0.894, 9.688, 19.212], [-7.053, 5.073, 19.241], [-1.665, 4.296, 19.276], [-3.969, 7.388, 19.18], [1.419, 6.611, 19.213], [-4.358, 4.689, 19.232], [1.029, 3.919, 19.224], [-1.276, 6.994, 19.208], [-3.582, 10.075, 19.277], [-2.052, 1.609, 19.17]]}}, {"contact_face": "(100)", "contact_strains_percent": [5.6, 5.6], "area_angstrom2": 74.0, "formula": "Se22Si85Y20", "electron_barrier_eV": 0.45, "hole_barrier_eV": 0.66, "interface_energy_J_per_m2": 0.64, "k_mesh": [4, 4, 1], "largest_force_eV_per_angstrom": 0.077, "relaxation_settled": true, "thickest_mixed_layer_angstrom": 0.0, "contact_atoms": 42, "contact_atoms_over_3.6_angstrom_from_the_semiconductors": 33, "structure_from_the_learned_potential": {"lattice_angstrom": [[3.846, 7.693, 0.0], [-7.693, 3.846, 0.0], [1.083, -1.305, 39.803]], "species": ["Se", "Se", "Se", "Se", "Y", "Y", "Y", "Y", "Se", "Se", "Se", "Se", "Se", "Y", "Y", "Y", "Y", "Si", "Si", "Si", "Si", "Si", "Si", "Si", "Si", "Si", "Si", "Si", "Si", "Si", "Si", "Si", "Si", "Si", "Si", "Si", "Si", "Si", "Si", "Si", "Si", "Si", "Si", "Si", "Si", "Si", "Si", "Si", "Si", "Si", "Si", "Si", "Si", "Si", "Si", "Si", "Si", "Si", "Si", "Si", "Si", "Si", "Si", "Si", "Si", "Si", "Si", "Si", "Si", "Si", "Si", "Si", "Si", "Si", "Si", "Si", "Si", "Si", "Si", "Si", "Si", "Si", "Si", "Si", "Si", "Si", "Si", "Si", "Si", "Si", "Si", "Si", "Si", "Si", "Si", "Si", "Si", "Si", "Si", "Si", "Si", "Si", "Y", "Y", "Y", "Y", "Se", "Se", "Se", "Se", "Se", "Y", "Y", "Y", "Y", "Se", "Se", "Se", "Se", "Y", "Y", "Y", "Y", "Se", "Se", "Se", "Se"], "cartesian_positions_angstrom": [[-3.921, 2.935, -16.411], [-0.077, 1.146, -16.313], [-1.812, 6.988, -16.355], [1.968, 5.164, -16.347], [1.006, 7.952, -16.182], [-2.928, 9.707, -15.786], [-1.128, 4.007, -15.791], [-4.605, 6.107, -15.709], [-2.921, 4.687, -13.76], [0.62, 3.477, -13.62], [-3.788, 7.858, -13.48], [-6.316, 3.214, -13.402], [0.99, 8.302, -13.425], [2.018, 5.891, -12.361], [-5.357, 5.516, -12.2], [-1.429, 8.544, -11.894], [-1.494, 3.435, -11.7], [-0.14, 5.887, -10.443], [0.017, 1.217, -10.234], [-3.851, 10.251, -10.178], [-3.842, 2.671, -10.082], [-3.763, 5.135, -9.97], [1.819, 5.839, -8.986], [-1.885, 1.948, -8.844], [-5.806, 5.642, -8.839], [-1.945, 9.716, -8.828], [-1.821, 5.725, -8.811], [1.927, 3.861, -7.62], [1.842, 7.69, -7.516], [-1.946, 7.709, -7.532], [-1.808, 3.835, -7.417], [-5.78, 3.843, -7.357], [-0.041, 7.702, -6.128], [-3.795, 3.841, -6.104], [-3.873, 7.701, -6.174], [-7.76, 3.845, -6.113], [0.092, 3.844, -6.107], [0.0, 9.616, -4.76], [-3.846, 5.77, -4.76], [-3.846, 9.616, -4.76], [0.0, 1.923, -4.76], [0.0, 5.77, -4.76], [1.923, 5.77, -3.4], [-1.923, 1.923, -3.4], [-1.923, 5.77, -3.4], [-1.923, 9.616, -3.4], [-5.77, 5.77, -3.4], [1.923, 7.693, -2.04], [-1.923, 3.846, -2.04], [-1.923, 7.693, -2.04], [-5.77, 3.846, -2.04], [-5.77, 7.693, -2.04], [-3.846, 7.693, -0.68], [-7.693, 3.846, -0.68], [0.0, 3.846, -0.68], [0.0, 7.693, -0.68], [-3.846, 3.846, -0.68], [-3.846, 9.616, 0.68], [0.0, 1.923, 0.68], [0.0, 5.77, 0.68], [0.0, 9.616, 0.68], [-3.846, 5.77, 0.68], [-1.923, 5.77, 2.04], [-1.923, 9.616, 2.04], [-5.77, 5.77, 2.04], [1.923, 5.77, 2.04], [-1.923, 1.923, 2.04], [-1.923, 7.693, 3.4], [-5.77, 3.846, 3.4], [-5.77, 7.693, 3.4], [1.923, 7.693, 3.4], [-1.923, 3.846, 3.4], [0.0, 3.846, 4.76], [0.0, 7.693, 4.76], [-3.846, 3.846, 4.76], [-3.846, 7.693, 4.76], [-3.846, 11.539, 4.76], [-0.003, 5.768, 6.136], [-0.006, 9.625, 6.134], [-3.829, 5.754, 6.12], [-3.843, 9.615, 6.13], [-0.015, 1.929, 6.1], [-5.782, 5.721, 7.424], [-1.917, 1.987, 7.482], [1.926, 5.779, 7.495], [-1.926, 9.584, 7.517], [-1.922, 5.753, 7.526], [-5.718, 7.623, 8.756], [1.926, 7.765, 8.796], [-5.824, 3.839, 8.842], [-1.941, 7.654, 8.895], [-1.928, 3.856, 8.95], [0.029, 7.752, 10.174], [-0.058, 0.036, 10.231], [0.145, 3.744, 10.218], [-3.889, 7.644, 10.238], [-3.957, 3.904, 10.262], [0.75, 5.816, 11.356], [-4.392, 9.61, 11.496], [-0.327, 9.632, 11.557], [-3.819, 5.804, 11.76], [0.032, 1.836, 11.751], [-1.951, 3.799, 12.423], [-5.828, 7.49, 13.038], [-6.188, 3.336, 13.344], [0.108, 7.702, 13.535], [-0.393, 4.766, 14.658], [-3.407, 3.003, 14.769], [-2.321, 8.319, 14.896], [2.572, 7.225, 14.899], [-5.796, 5.636, 15.169], [-2.987, 5.717, 15.665], [-0.861, 2.144, 15.769], [-1.796, 8.735, 17.722], [2.065, 6.483, 17.628], [-0.928, 5.934, 17.864], [-4.462, 7.679, 17.864], [-2.719, 1.546, 17.906], [-6.812, 3.61, 17.946], [-6.596, 3.785, 20.686], [-2.712, 1.876, 20.652], [-4.675, 7.552, 20.633], [-0.892, 5.637, 20.633], [2.018, 6.565, 20.641], [-1.781, 8.575, 20.768], [0.121, 2.794, 20.923], [-3.709, 4.708, 21.018]]}, "structure_relaxed_in_r2scan": {"lattice_angstrom": [[3.846, 7.693, 0.0], [-7.693, 3.846, 0.0], [1.071, -1.309, 39.756]], "species": ["Se", "Se", "Se", "Se", "Y", "Y", "Y", "Y", "Se", "Se", "Se", "Se", "Se", "Y", "Y", "Y", "Y", "Si", "Si", "Si", "Si", "Si", "Si", "Si", "Si", "Si", "Si", "Si", "Si", "Si", "Si", "Si", "Si", "Si", "Si", "Si", "Si", "Si", "Si", "Si", "Si", "Si", "Si", "Si", "Si", "Si", "Si", "Si", "Si", "Si", "Si", "Si", "Si", "Si", "Si", "Si", "Si", "Si", "Si", "Si", "Si", "Si", "Si", "Si", "Si", "Si", "Si", "Si", "Si", "Si", "Si", "Si", "Si", "Si", "Si", "Si", "Si", "Si", "Si", "Si", "Si", "Si", "Si", "Si", "Si", "Si", "Si", "Si", "Si", "Si", "Si", "Si", "Si", "Si", "Si", "Si", "Si", "Si", "Si", "Si", "Si", "Si", "Y", "Y", "Y", "Y", "Se", "Se", "Se", "Se", "Se", "Y", "Y", "Y", "Y", "Se", "Se", "Se", "Se", "Y", "Y", "Y", "Y", "Se", "Se", "Se", "Se"], "cartesian_positions_angstrom": [[-3.926, 2.944, -16.39], [-0.086, 1.138, -16.294], [-1.796, 7.013, -16.332], [1.959, 5.187, -16.324], [0.998, 7.967, -16.169], [-2.914, 9.763, -15.816], [-1.107, 4.027, -15.812], [-4.571, 6.124, -15.72], [-2.865, 4.717, -13.76], [0.609, 3.436, -13.609], [-3.809, 7.876, -13.44], [-6.259, 3.226, -13.419], [1.006, 8.313, -13.401], [1.973, 5.879, -12.327], [-5.356, 5.498, -12.193], [-1.426, 8.583, -11.883], [-1.53, 3.304, -11.764], [-0.154, 5.842, -10.425], [0.008, 1.213, -10.206], [-3.848, 10.262, -10.167], [-3.857, 2.679, -10.061], [-3.746, 5.128, -9.969], [1.825, 5.826, -8.989], [-1.886, 1.945, -8.842], [-5.791, 5.632, -8.827], [-1.959, 9.721, -8.807], [-1.829, 5.732, -8.799], [1.928, 3.855, -7.619], [1.836, 7.682, -7.519], [-1.954, 7.712, -7.52], [-1.809, 3.831, -7.425], [-5.779, 3.844, -7.343], [-0.044, 7.706, -6.125], [-3.791, 3.84, -6.103], [-3.879, 7.698, -6.166], [-7.764, 3.843, -6.113], [0.09, 3.839, -6.109], [0.0, 9.616, -4.76], [-3.846, 5.77, -4.76], [-3.846, 9.616, -4.76], [0.0, 1.923, -4.76], [0.0, 5.77, -4.76], [1.923, 5.77, -3.4], [-1.923, 1.923, -3.4], [-1.923, 5.77, -3.4], [-1.923, 9.616, -3.4], [-5.77, 5.77, -3.4], [1.923, 7.693, -2.04], [-1.923, 3.846, -2.04], [-1.923, 7.693, -2.04], [-5.77, 3.846, -2.04], [-5.77, 7.693, -2.04], [-3.846, 7.693, -0.68], [-7.693, 3.846, -0.68], [0.0, 3.846, -0.68], [0.0, 7.693, -0.68], [-3.846, 3.846, -0.68], [-3.846, 9.616, 0.68], [0.0, 1.923, 0.68], [0.0, 5.77, 0.68], [0.0, 9.616, 0.68], [-3.846, 5.77, 0.68], [-1.923, 5.77, 2.04], [-1.923, 9.616, 2.04], [-5.77, 5.77, 2.04], [1.923, 5.77, 2.04], [-1.923, 1.923, 2.04], [-1.923, 7.693, 3.4], [-5.77, 3.846, 3.4], [-5.77, 7.693, 3.4], [1.923, 7.693, 3.4], [-1.923, 3.846, 3.4], [0.0, 3.846, 4.76], [0.0, 7.693, 4.76], [-3.846, 3.846, 4.76], [-3.846, 7.693, 4.76], [-3.846, 11.539, 4.76], [-0.001, 5.766, 6.138], [-0.005, 9.629, 6.134], [-3.831, 5.751, 6.117], [-3.841, 9.618, 6.134], [-0.013, 1.932, 6.096], [-5.781, 5.73, 7.421], [-1.911, 1.983, 7.477], [1.927, 5.78, 7.5], [-1.922, 9.596, 7.519], [-1.927, 5.751, 7.518], [-5.705, 7.627, 8.767], [1.913, 7.766, 8.8], [-5.831, 3.856, 8.846], [-1.936, 7.656, 8.88], [-1.916, 3.857, 8.944], [0.018, 7.731, 10.17], [-0.069, 0.023, 10.224], [0.159, 3.763, 10.224], [-3.871, 7.65, 10.239], [-3.945, 3.914, 10.242], [0.741, 5.809, 11.381], [-4.37, 9.608, 11.499], [-0.361, 9.638, 11.511], [-3.785, 5.818, 11.767], [0.052, 1.84, 11.723], [-1.977, 3.76, 12.408], [-5.812, 7.501, 13.04], [-6.198, 3.371, 13.295], [0.093, 7.704, 13.498], [-0.411, 4.757, 14.648], [-3.415, 2.981, 14.768], [-2.318, 8.32, 14.909], [2.549, 7.203, 14.904], [-5.803, 5.645, 15.174], [-2.982, 5.707, 15.61], [-0.868, 2.126, 15.751], [-1.796, 8.738, 17.722], [2.059, 6.468, 17.636], [-0.929, 5.952, 17.864], [-4.473, 7.688, 17.867], [-2.72, 1.532, 17.911], [-6.812, 3.602, 17.949], [-6.562, 3.824, 20.682], [-2.697, 1.923, 20.653], [-4.684, 7.504, 20.633], [-0.916, 5.613, 20.63], [2.006, 6.556, 20.639], [-1.787, 8.574, 20.764], [0.127, 2.796, 20.918], [-3.72, 4.701, 21.014]]}}], "notes_on_the_results": {"notes": ["at electron barriers under 0.11 eV the Fermi level is inside r²SCAN's own conduction band, whose electrons may hold the barrier up", "at hole barriers under 0.25 eV the Fermi level is inside r²SCAN's own valence band, whose holes may hold the barrier up", "the search could add or remove atoms at the chemical potentials given, as if from a reservoir, and the interface energy includes what that gained; had the two crystals been their only source, with pure elements left over, the same cells would give 0.66 J/m², or less if those elements reacted in turn"]}, "run_times": ["structure search with the learned potential PET-MAD, 5 runs (104 to 154 atoms): 385 to 687 s each on 16 vCPUs (AMD EPYC, Intel Xeon).", "r²SCAN relaxation in our DFT code, 4 runs (104 to 154 atoms): 45 to 133 s each on 16 vCPUs (AMD EPYC, Intel Xeon).", "r²SCAN single point in our DFT code (104 atoms): 418 s on 16 vCPUs (Intel Xeon).", "r²SCAN single point in our DFT code, 3 runs (127 to 154 atoms): 142 to 239 s each on 16 vCPUs (AMD EPYC, Intel Xeon)."]}